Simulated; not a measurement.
{"formula": "Zn4P6N12S", "space_group": "I-43m", "property": "vacancy", "of": {"defect": "P vacancy", "charge": 0}, "method": {"name": "r²SCAN supercell, relaxed in a fixed cell", "program": "dft", "known_error": "In 25 pure metals the vacancy's energy was 0.3 eV from the measured one on average and up to 1.1 eV off, and five vacancies other than O's in compounds with a gap were 0.2 to 1.1 eV too low; no alloy or metallic compound was checked, and of magnetic compounds only two oxides, whose O vacancies were 0.3 and 0.9 eV too high."}, "notes": ["It is in a supercell of 92 atoms that repeats every 11.6 Å.", "In the compound the chemical potential of P is at most its element's, and wherever it is lower, the vacancy costs less by as much.", "Only the neutral defect was calculated, though in a crystal with a gap a charged one may cost less.", "The remaining notes are on the crystal's structure and ground state.", "The gap in r²SCAN is typically 20 to 30% too narrow, by our tests."], "structure": {"cell": {"a": 8.176}, "sites": [["Zn", "8c", 0.1658, 0.1658, 0.1658], ["P", "12d", 0.25, 0.5, 0], ["N", "24g", 0.1401, 0.1401, 0.41], ["S", "2a", 0, 0, 0]], "relaxed_in": "r²SCAN", "starting_structure": "a calculated one from the Materials Project"}, "values": {"formation_energy_with_its_atom_put_in_its_element_eV": 8.6, "the_same_with_no_atom_moved_eV": 13.42, "element_as": "black P (space group Cmce; measured enthalpies usually start from red P or else from white P, which lies higher)", "change_of_net_moment_muB": 1.0}, "ground_state": {"method": "r²SCAN", "program": "dft", "energy_above_hull_meV_per_atom": 0, "magnetic_order": "none"}, "notes_on_the_results": {"notes": ["Relaxing moves the nearest atoms: 4 N by 0.10 to 1.20 Å inwards. That counts only the distance from the site, and the whole move is up to 2.06 Å. The distances that shorten by 0.4 Å or more, to under 3.6 Å, are 3 N–N from 2.66 to 1.39 Å, 1 P–Zn from 3.13 to 2.63 Å, 1 N–P from 4.21 to 2.61 Å, 2 N–Zn from 4.26 to 2.94 Å, 2 N–P from 3.44 to 2.76 Å, 2 N–N from 4.87 to 3.15 Å and 2 more, which may include new bonds.", "The crystal's gap in r²SCAN is 4.79 eV, and the vacancy leaves 2.0 electrons in it, about 0.4 eV above the valence band, and 1.0 electrons in it, about 1.2 eV above the valence band, and 1.0 empty states in it, about 2.6 eV above the valence band, and 2.0 empty states in it, about 4.5 eV above the valence band.", "A learned potential (PET-OMat) gave DFT its first guess. It also pushed the atoms around this vacancy to look for other minima, and the lowest that it reached in that way led DFT to the form that counts. Such a search can miss a still lower one. Five further starting structures for DFT had a new bond or two between the vacancy's anions, or one anion moved into the empty site. Those gave no clearly lower form. Also relaxed: the same site from a starting structure with bonded anions, 1.99 eV higher (its largest move is N's 0.80 Å, its shortest new contact is N–N at 1.37 Å and its highest filled level lies about 0.8 eV above the valence band); the same site from the undistorted crystal, 2.19 eV higher (its largest move is N's 0.74 Å, its shortest new contact is N–N at 1.45 Å and its highest filled level lies about 1.2 eV above the valence band); the same site from a starting structure with bonded anions, 4.46 eV higher (its largest move is N's 0.93 Å, its shortest new contact is N–N at 1.48 Å and its highest filled level lies about 1.4 eV above the valence band)."]}, "run_times": {"this_property": ["The learned potential PET-OMat, relaxations of a supercell with a vacancy (91 atoms, 1 defect position): 98 s on 16 vCPUs (AMD EPYC).", "r²SCAN relaxation in a fixed cell, 15 runs (2×2×2 k-mesh): from 19 s (91 atoms, 7 steps) to 89 s (91 atoms, 18 steps) on 16 vCPUs (AMD EPYC), summing to 12 min.", "r²SCAN single point, 16 runs (91 atoms, spin-polarised): from 20 s to 2.3 min (both of those: 2×2×2 k-mesh) on 16 vCPUs (AMD EPYC), summing to 11 min.", "r²SCAN single point, 2 runs (23 atoms): 10 s (32 k-points) and 12 s (4×4×4 k-mesh) on 4 vCPUs (AMD EPYC).", "Together these used 6.5 vCPU-hours.", "Its runs, timed or not, include those on the perfect crystal, but not any shared ones behind its element's energy."]}}